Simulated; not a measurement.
{"formula": "AuZn3Ga", "space_group": "P2_1", "property": "electric field gradients and quadrupole couplings", "method": {"name": "r²SCAN", "program": "dft", "known_error": "These runs use's own PAW data, which differ from the ground state's."}, "notes": ["The gradients are for atoms at rest. Vzz is the tensor's principal value of largest size. A coupling is the size of eQVzz/h, for the isotope's tabulated quadrupole moment Q (Stone, IAEA, INDC(NDS)-0833, 2021). A site's number counts its element's sites in the structure's order.", "Spin–orbit coupling is left out, which can move the gradients at and beside Au. In our tests it moved some heavy elements' by next to nothing, and Bi's in Bi₂Se₃ by over half."], "caution": "Some of these results are doubtful; see the notes after them.", "structure": {"cell": {"a": 4.301, "b": 4.889, "c": 7.756, "beta": 100.47}, "sites": [["Au", "2a", 0.1098, 0, 0.268], ["Zn", "2a", 0.0493, 0.4999, 0.1006], ["Zn", "2a", 0.3164, 0.2911, 0.5532], ["Zn", "2a", 0.4586, 0.305, 0.912], ["Ga", "2a", 0.3647, 0.8204, 0.7052]], "relaxed_in": "r²SCAN", "starting_structure": "a calculated one from the Alexandria database"}, "values": {"sites": {"Au": {"Vzz_1e21_V_per_m2": 11.2, "asymmetry": 0.69, "Vzz_axis": "at 69° to its shortest bond (to Ga)", "isotope": "197Au", "quadrupole_coupling_size_MHz": 148, "highest_NQR_line_MHz": 79.4}, "Zn1": {"Vzz_1e21_V_per_m2": 2.23, "asymmetry": 0.09, "isotope": "67Zn", "quadrupole_coupling_size_MHz": 6.57, "highest_NQR_line_MHz": 1.97}, "Zn2": {"Vzz_1e21_V_per_m2": -3.63, "asymmetry": 0.71, "isotope": "67Zn", "quadrupole_coupling_size_MHz": 10.7, "highest_NQR_line_MHz": 2.97}, "Zn3": {"Vzz_1e21_V_per_m2": -2.7, "asymmetry": 0.52, "isotope": "67Zn", "quadrupole_coupling_size_MHz": 7.95, "highest_NQR_line_MHz": 2.28}, "Ga": {"Vzz_1e21_V_per_m2": 5.65, "asymmetry": 0.92, "isotope": "69Ga", "quadrupole_coupling_size_MHz": 23.3, "highest_NQR_line_MHz": 13.2}}}, "ground_state": {"method": "r²SCAN", "program": "dft", "energy_above_hull_meV_per_atom": 92, "magnetic_order": "none"}, "notes_on_the_results": {"notes": ["By Löwdin's projections in the DFT code, Au's d orbitals hold 9.70 electrons, and dxy + dx²−y² − (dxz + dyz)/2 − dz² is −0.04, with z along the axis of Vzz. These counts move charge from anions to cations, so they compare only between sites with like neighbours, and to about 0.03 electron. A positive imbalance makes Vzz more positive, but uneven p orbitals, which aren't counted, often outweigh it.", "The gradient at Au is less sure than the known error says. Those of linear gold(I) were 11 to 38% too small, and those of square-planar gold(III) up to 1.9 mm/s off, most of all where the measured one is near zero.", "At Zn1, Zn2, Zn3 and Ga, a coarser mesh of k-points may change the gradient by up to a quarter, or by 0.04 × 10²¹ V/m² where it is small.", "Where the asymmetry is near 1, Vzz's sign and axis say little."]}, "run_times": {"this_property": ["r²SCAN single point with electric field gradients (10 atoms, 2,520 k-points): 39 s on 16 vCPUs (Intel Xeon).", "r²SCAN single point with electric field gradients on a coarser k-mesh as a check (10 atoms, 1,232 k-points): 2.4 min on 4 vCPUs (Intel Xeon).", "r²SCAN single point (10 atoms, 540 k-points): 30 s on 16 vCPUs (AMD EPYC).", "Together these used 28 vCPU-minutes."]}}